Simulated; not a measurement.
{"title": "Os dissolved in Ni₂Si", "series": ["Guests in Ni₂Si, between the sites", "Guests in Ni₂Si, on the Ni site", "Guests in Ni₂Si, on the Si site", "Os in silicides, between the sites", "Os in silicides, on a metal's site", "Os in silicides, on a non-metal's site"], "method": "Plane-wave PAW DFT in our DFT code, in a neutral periodic cell of the ideal crystal, of fixed size, at 0 K, with no zero-point energy or spin–orbit coupling. The learned potential PET-OMat-S 1.0 proposed starting structures, and gives none of the values. r²SCAN relaxed them with quicker settings: a 2×2×2 k-mesh, a smearing of 0.2 eV, coarser grids, larger cores for a host's late metals, and plane waves that fade out around 390 eV. r²SCAN's energies are single points at those structures, on a 7×7×6 mesh (interpolated from a coarser one) with that cutoff at 570 eV and a search for lower electronic and magnetic states, and are extrapolated from a smearing of 0.1 eV to none. PBEsol, RPBE and optB86b-vdW gave single points on the coarse mesh, with spin only where r²SCAN has moments and with those structures stretched to each one's own lattice, and take r²SCAN's correction for the mesh.", "definitions": "A solution energy is that of putting one guest atom in the crystal, and is positive where that costs energy. The guest comes from hexagonal close-packed Os. A removed host atom goes to a reservoir at either of two limits. Each is where the host meets that pure element (face-centred cubic Ni; diamond-cubic Si) or, if that comes first, where the other element's vacancies cost nothing. Each method has its own limits, which are named as in r²SCAN. These are outer bounds, which ignore antisites, the host's other compounds and any that the guest would form. A relaxation volume is by how much the defect would swell the crystal at a fixed shape (which the bulk modulus also assumes), from the cell's pressure. The strain energy is roughly what that swelling would take off the solution energy, and hasn't been taken off. A route's highest saddle includes the making of any vacancy, and so is its activation energy in equilibrium, along its easiest direction. Routes and sites that aren't listed aren't compared, and may be lower.", "known_errors": "These solution energies haven't been checked against measurements. Interstitials' barriers in compounds haven't been checked against measurements. In compounds, activation energies were on average 51% off the measured ones, and 9 of 10 were too high. That misses our mark for the values. In tests, a final mesh 1.6 times as dense moved 9 solution energies by 0.03 eV on average (0.9% of their size, and 0.06 eV at most). Cells of twice the size moved 15 solution energies by 0.05 eV on average (1.4% of their size, and 0.19 eV at most). VASP in our DFT code's place moved 9 solution energies by 0.01 eV on average (0.3% of their size, and 0.03 eV at most).", "host": {"name": "Ni₂Si", "structure": "Co₂Si type", "space_group": "Pnma (62)", "r²SCAN lattice constants, Å": [4.93, 3.698, 7.01], "r²SCAN bulk modulus, GPa": 219, "supercell": "96 sites, at least 10.19 Å from their images", "formation energy, eV per atom": {"r²SCAN": -0.53, "PBEsol": -0.62, "RPBE": -0.51, "optB86b-vdW": -0.54}, "r²SCAN mean Bader charges, e": {"Ni": -0.28, "Si": 0.56}, "r²SCAN chemical potentials, in eV from the pure elements'": {"Ni-rich": {"Ni": 0.0, "Si": -1.58}, "Si-rich": {"Ni": -0.79, "Si": 0.0}}}, "sites": {"on the Ni site": {"solution energy, eV": {"against pure Ni": {"r²SCAN": 0.7, "PBEsol": 0.86, "RPBE": 0.67, "optB86b-vdW": 0.75}, "Ni-rich": {"r²SCAN": 0.7, "PBEsol": 0.86, "RPBE": 0.67, "optB86b-vdW": 0.75}, "Si-rich": {"r²SCAN": -0.09, "PBEsol": -0.08, "RPBE": -0.1, "optB86b-vdW": -0.05}}, "agreement": "r²SCAN, PBEsol, RPBE and optB86b-vdW put its value against pure Ni from 0.67 to 0.86 eV, a spread of 27% of r²SCAN's value.", "in r²SCAN": {"guest's nearest atoms' distances, Å": {"Si": [2.38, 2.38, 2.42, 2.57, 2.57], "Ni": [2.6, 2.6, 2.62, 2.62, 2.63, 2.69, 2.73, 2.73]}, "guest's Bader charge, e": -1.03, "guest's Bader volume, Å³": 16.9, "guest's moment, μB": 0.0, "relaxation volume, Å³": 5.0, "those distances in the perfect crystal, Å": {"Si": [2.32, 2.32, 2.39, 2.55, 2.55], "Ni": [2.54, 2.54, 2.54, 2.54, 2.56, 2.61, 2.69, 2.69]}, "guest's distance from the site, Å": 0.05, "largest move of a host atom, Å": 0.12, "strain energy of the fixed cell, eV": 0.02, "atoms around the guest (x y z from it, Å)": "Si -1.36 -1.87 -0.59; Si -1.36 1.87 -0.59; Si 0.94 0.00 -2.23; Si 1.23 1.85 1.30; Si 1.23 -1.85 1.30; Ni -2.50 0.00 0.70; Ni 2.52 0.00 0.64; Ni 1.53 1.88 -0.99; Ni 1.53 -1.88 -0.99; Ni 0.68 0.00 2.54; Ni -1.95 0.00 -1.84; Ni -1.06 1.85 1.70; Ni -1.06 -1.85 1.70; Si -1.61 0.00 2.93; Ni -0.43 1.83 -2.81; Ni -0.43 -1.83 -2.81", "each Wyckoff site's energy over the lowest, with the quicker settings, eV": [["4c", 0.0], ["4c", 0.13]]}}, "on the Si site": {"solution energy, eV": {"against pure Si": {"r²SCAN": 3.56, "PBEsol": 3.72, "RPBE": 3.31, "optB86b-vdW": 3.4}, "Ni-rich": {"r²SCAN": 1.98, "PBEsol": 1.84, "RPBE": 1.76, "optB86b-vdW": 1.79}, "Si-rich": {"r²SCAN": 3.56, "PBEsol": 3.72, "RPBE": 3.31, "optB86b-vdW": 3.4}}, "agreement": "r²SCAN, PBEsol, RPBE and optB86b-vdW put its value against pure Si from 3.31 to 3.72 eV, a spread of 12% of r²SCAN's value.", "in r²SCAN": {"guest's nearest atoms' distances, Å": {"Ni": [2.41, 2.43, 2.43, 2.44, 2.44, 2.47, 2.49, 2.55, 2.61, 2.61], "Si": [2.67, 3.07, 3.07]}, "guest's Bader charge, e": -0.28, "guest's Bader volume, Å³": 15.3, "guest's moment, μB": 0.65, "relaxation volume, Å³": 6.1, "those distances in the perfect crystal, Å": {"Ni": [2.29, 2.29, 2.29, 2.3, 2.32, 2.32, 2.39, 2.55, 2.55, 2.68]}, "guest's distance from the site, Å": 0.19, "largest move of a host atom, Å": 0.28, "strain energy of the fixed cell, eV": 0.02, "atoms around the guest (x y z from it, Å)": "Ni 0.15 0.00 -2.41; Ni -1.12 -2.07 -0.61; Ni -1.12 2.07 -0.61; Ni 0.81 -1.90 1.29; Ni 0.81 1.90 1.29; Ni -0.64 0.00 2.39; Ni 2.45 0.00 0.42; Ni -2.51 0.00 0.48; Ni 1.36 -1.87 -1.20; Ni 1.36 1.87 -1.20; Si -2.03 0.00 -1.74; Si -1.84 -1.85 1.62; Si -1.84 1.85 1.62; Si 2.55 0.00 -1.88; Ni 1.83 0.00 2.89"}}, "added, as an interstitial": {"solution energy, eV": {"r²SCAN": 3.75, "PBEsol": 3.87, "RPBE": 3.38, "optB86b-vdW": 3.58}, "agreement": "r²SCAN, PBEsol, RPBE and optB86b-vdW put it from 3.38 to 3.87 eV, a spread of 13% of r²SCAN's value.", "in r²SCAN": {"form": "The guest is on a site of Ni, 0.17 Å from its centre. Empty or shared site: Ni (3.3 Å from the guest). An atom of Ni (2.7 Å from the guest) lies off the sites, 2.06 Å from an atom of Si. An atom of Ni (3.9 Å from the guest) lies off the sites, 2.05 Å from an atom of Si.", "guest's nearest atoms' distances, Å": {"Si": [2.39, 2.41, 2.51, 2.56, 2.57], "Ni": [2.64, 2.66, 2.66, 2.66, 2.67, 2.74, 2.74, 2.76, 2.77]}, "guest's Bader charge, e": -0.84, "guest's Bader volume, Å³": 16.8, "guest's moment, μB": 0.0, "relaxation volume, Å³": 22.0, "atoms around the guest (x y z from it, Å)": "Si 1.40 1.89 0.43; Si 1.41 -1.86 0.60; Si -1.29 0.17 2.14; Si -1.21 -1.85 -1.29; Si -1.23 1.81 -1.35; Ni -2.53 -0.01 -0.73; Ni -0.67 -0.04 -2.57; Ni 2.51 -0.01 -0.88; Ni -1.63 -1.87 0.96; Ni -1.59 1.96 0.88; Ni 0.48 -0.79 2.58; Ni 1.04 -1.84 -1.75; Ni 2.25 0.15 1.60; Ni 1.03 1.80 -1.83; Ni 0.43 1.79 2.64; Si 1.55 -0.02 -3.07", "strain energy of the fixed cell, eV": 0.32}}}, "compared": {"Ni-rich": {"lowest of these sites": {"r²SCAN": "Ni site", "PBEsol": "Ni site", "RPBE": "Ni site", "optB86b-vdW": "Ni site"}, "each route's highest saddle over the guest on its lowest site, eV": {"as an interstitial": {"r²SCAN": 5.09, "PBEsol": 5.07, "RPBE": 4.45, "optB86b-vdW": 4.7}, "by Ni vacancies": {"r²SCAN": 2.72, "PBEsol": 2.83, "RPBE": 2.55, "optB86b-vdW": 2.67}}, "lowest of these routes": {"r²SCAN": "by Ni vacancies", "PBEsol": "by Ni vacancies", "RPBE": "by Ni vacancies", "optB86b-vdW": "by Ni vacancies"}}, "Si-rich": {"lowest of these sites": {"r²SCAN": "Ni site", "PBEsol": "Ni site", "RPBE": "Ni site", "optB86b-vdW": "Ni site"}, "each route's highest saddle over the guest on its lowest site, eV": {"as an interstitial": {"r²SCAN": 5.88, "PBEsol": 6.0, "RPBE": 5.22, "optB86b-vdW": 5.51}, "by Ni vacancies": {"r²SCAN": 1.93, "PBEsol": 1.89, "RPBE": 1.78, "optB86b-vdW": 1.86}}, "lowest of these routes": {"r²SCAN": "by Ni vacancies", "PBEsol": "by Ni vacancies", "RPBE": "by Ni vacancies", "optB86b-vdW": "by Ni vacancies"}}}, "run_times": ["r²SCAN relaxation of the perfect supercell, in our DFT code (96 atoms): 31 s on 16 vCPUs (AMD EPYC).", "r²SCAN single points at the full cutoff, on the fine mesh with a search for lower electronic states, and on the coarse mesh, in our DFT code, 8 runs (96 to 97 atoms): 31 to 41 s each on one H100.", "single points in PBEsol, RPBE, optB86b-vdW, in our DFT code, 4 runs (96 to 97 atoms): 9 to 25 s each on one H100.", "relaxations of a reference crystal or molecule in each functional, in our DFT code, 8 runs (1 to 12 atoms): 11 to 124 s each on 8 vCPUs (AMD EPYC, AMD EPYC 9755, Intel Xeon 6975P-C).", "a search for single sites' forms with the learned potential PET-OMat-S 1.0, which only proposes structures, 2 runs (96 atoms): 37 to 52 s each on 4 vCPUs (Intel Xeon).", "r²SCAN relaxations of one site, in our DFT code, 2 runs (96 atoms): 163 to 183 s each on 8 vCPUs (AMD EPYC 9755).", "a search for forms and paths with the learned potential PET-OMat-S 1.0, which only proposes structures (97 atoms): 4,359 s on 8 vCPUs (AMD EPYC).", "a stretch of the search for the lowest path, which is many r²SCAN relaxations and elastic bands, in our DFT code (97 atoms): 466 s on one H100."]}